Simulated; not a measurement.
{"formula": "Rb4AgI2Br", "space_group": "P2/m", "property": "Bader charges", "method": {"name": "r²SCAN+rVV10, with Bader's analysis of the density", "program": "our DFT code", "known_error": "In our tests on over 100 crystals, our DFT code's and VASP's mean charges of an element differed by 0.01 e in the median, and by about 0.3 e at most, in perchlorates, where our DFT code's match a calculation with all the electrons."}, "notes": ["A Bader charge is not an oxidation state: in a salt it's usually smaller, and in an alloy it also counts how the atoms share the space.", "Our own script averages the atoms' charges, and gives any maximum of the density on a bond between two like atoms of a non-metal or metalloid to those atoms.", "The values leave out spin–orbit coupling.", "The remaining notes are on the crystal's structure and ground state.", "r²SCAN+rVV10 puts Cu's and Ag's filled d levels too high, so such a compound's gap is typically 1 to 2 eV too narrow, and can close."], "values": {"mean_charges_e": {"Rb": 0.81, "Ag": -0.73, "I": -0.82, "Br": -0.85}, "mean_basin_volumes_Å3": {"Rb": 31.1, "Ag": 57.1, "I": 63.8, "Br": 51.7}}, "structure": {"cell": {"a": 8.751, "b": 5.036, "c": 8.772, "beta": 109.28}, "sites": [["Rb", "2m", 0.2357, 0, 0.7403], ["Rb", "2n", 0.2398, 0.5, 0.2522], ["Ag", "1a", 0, 0, 0], ["I", "1e", 0.5, 0.5, 0], ["I", "1g", 0.5, 0, 0.5], ["Br", "1f", 0, 0.5, 0.5]], "relaxed_in": "r²SCAN+rVV10", "starting_structure": "a calculated one from the Alexandria database"}, "ground_state": {"method": "r²SCAN+rVV10", "program": "our DFT code", "energy_above_hull_meV_per_atom": 83, "magnetic_order": "none"}, "run_times": {"this_property": ["Our DFT code, r²SCAN+rVV10 single point with Bader charges (8 atoms, 120 k-points): 41 s on 4 vCPUs (Intel Xeon)."]}}